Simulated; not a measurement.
{"formula": "Co2PdSe4", "space_group": "Fd-3m", "property": "Bader charges", "method": {"name": "r²SCAN, with Bader's analysis of the density", "program": "our DFT code", "known_error": "In our tests on over 100 crystals, our DFT code's and VASP's mean charges of an element differed by 0.01 e in the median, and by about 0.3 e at most, in perchlorates, where our DFT code's match a calculation with all the electrons."}, "notes": ["A Bader charge is not an oxidation state: in a salt it's usually smaller, and in an alloy it also counts how the atoms share the space.", "Our own script averages the atoms' charges, and gives any maximum of the density on a bond between two like atoms of a non-metal or metalloid to those atoms.", "Electrons between the atoms, as in an electride, count as an atom's unless the density has a maximum there."], "caution": "The crystal's structure or ground state is in some doubt; see the notes after the results.", "structure": {"origin_choice": 2, "cell": {"a": 10.06}, "sites": [["Co", "16c", 0, 0, 0], ["Pd", "8b", 0.375, 0.375, 0.375], ["Se", "32e", 0.2353, 0.2353, 0.2353]], "relaxed_in": "r²SCAN", "starting_structure": "a calculated one from the Alexandria database"}, "values": {"mean_charges_e": {"Co": 0.54, "Pd": 0.12, "Se": -0.3}, "mean_basin_volumes_Å3": {"Co": 10.4, "Pd": 20.9, "Se": 21.4}}, "ground_state": {"method": "r²SCAN", "program": "our DFT code", "energy_above_hull_meV_per_atom": 8, "magnetic_order": "none"}, "notes_on_the_results": {"notes": ["The remaining notes are on the crystal's structure and ground state.", "Learned potentials relaxed some other structures of this formula and put them higher, and DFT didn't calculate them, so one may still be lower."]}, "run_times": {"this_property": ["Our DFT code, r²SCAN single point with Bader charges (14 atoms, 7×7×7 k-mesh): 36 s on 4 vCPUs (AMD EPYC)."]}}